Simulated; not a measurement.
{"formula": "Ti2GaC", "space_group": "R3m", "property": "Bader charges", "method": {"name": "r²SCAN, with Bader's analysis of the density", "program": "our DFT code", "known_error": "In our tests on over 100 crystals, our DFT code's and VASP's mean charges of an element differed by 0.01 e in the median, and by about 0.3 e at most, in perchlorates, where our DFT code's match a calculation with all the electrons."}, "notes": ["Sites are numbered by element in the order of the structure's list, and are given only where an element's atoms differ by 0.05 e or more.", "A Bader charge is not an oxidation state: in a salt it's usually smaller, and in an alloy it also counts how the atoms share the space.", "Our own script averages the atoms' charges, and gives any maximum of the density on a bond between two like atoms of a non-metal or metalloid to those atoms.", "Electrons between the atoms, as in an electride, count as an atom's unless the density has a maximum there."], "caution": "The crystal's structure or ground state is in some doubt; see the notes after the results.", "values": {"mean_charges_e": {"Ti": 1.48, "Ga": -0.89, "C": -2.07}, "charges_of_unlike_sites_e": {"Ti1": 1.52, "Ti2": 1.44}, "mean_basin_volumes_Å3": {"Ti": 9.9, "Ga": 21.8, "C": 12.9}}, "structure": {"cell": {"a": 3.059, "c": 20.191}, "sites": [["Ti", "3a", 0, 0, 0], ["Ti", "3a", 0, 0, 0.22], ["Ga", "3a", 0, 0, 0.4434], ["C", "3a", 0, 0, 0.6112]], "relaxed_in": "r²SCAN", "starting_structure": "a calculated one from the Alexandria database"}, "ground_state": {"method": "r²SCAN", "program": "our DFT code", "energy_above_hull_meV_per_atom": 34, "magnetic_order": "none"}, "notes_on_the_results": {"notes": ["The remaining notes are on the crystal's structure and ground state.", "The crystal lies 34 meV per atom above another structure of this formula, one from the Materials Project in space group P6_3/mmc."]}, "run_times": {"this_property": ["Our DFT code, r²SCAN single point with Bader charges (4 atoms, 4,624 k-points): 38 s on 4 vCPUs (AMD EPYC)."]}}